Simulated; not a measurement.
{"step": "AlHCl2* → AlHCl* + Cl*", "face": "Rh(111)", "about": "Part of a network of reactions for the thermal atomic layer deposition of Rh on itself. The slab was cut from the crystal at rev-vdW-DF2's lattice (a = 3.811 Å), and is 6.6 Å thick, with its lowest 50% of atoms held. In rev-vdW-DF2's tests of this slab with Cl, CO and an adatom, a finer k-mesh than the energies' moved an energy of adsorption by up to 0.01 eV (0.6%), a wider cell (where the site was the same) by 0.04 eV (2.1%), and more held layers by 0.06 eV (3.0%), where the percentages are of those energies' mean size. The clean slab has no moment in rev-vdW-DF2, but r²SCAN+rVV10 has a magnetic state that is 3 meV an atom lower, which isn't used.", "method": "Plane-wave PAW DFT in our DFT code. rev-vdW-DF2 made the structures and vibrations, from starts that learned potentials proposed, and r²SCAN+rVV10, optB88-vdW and RPBE are single points on those structures. optB88-vdW is close kin to rev-vdW-DF2, so their agreement shows little, and RPBE has no dispersion, so it binds large fragments too weakly. A star marks what is adsorbed. Each fragment is alone in its cell on a clean face, where a film that grows is crowded and rough. Energies are electronic, with no zero-point energy unless they say so. The slab is Rh64, with its lowest 32 atoms held, in a cell of 1.01 nm² by 22.5 Å, with a dipole correction. Its k-mesh is 2×2 shifted for structures and 3×3 shifted for energies, which are extrapolated from a Gaussian smearing of 0.2 eV. Each energy had a search for lower electronic states. rev-vdW-DF2's also tested for a magnet, and the other methods have spin only where it found one. Wavenumbers are with the slab held still, so by the reduced mass the stretch of a bond to one of its atoms is too low, by up to about half where that atom is much the lighter. Reactants and products are each at their lowest found, and apart, from runs that aren't among those timed here. Free molecules and solids were relaxed in rev-vdW-DF2 too, in cells and meshes of their own, and each method has one cutoff for them and the slab. Atoms count as bonded within 1.22 times the sum of their covalent radii plus 0.1 Å, and hollows of different stacking aren't told apart.", "search": "The learned potential PET-MAD began 36 scans and 80 guesses with the bonds half made, and refined the lowest, which it also tried at 24 other places. Another learned potential climbed from 32 copies of the lowest tops. DFT tried 4 of the lowest paths, and a lower one may exist. Moves between sites and conformers are taken to be faster than the step. One calculator jumped between all these structures, which is the likely cause of any warning on its trajectory's energy.", "known_errors": ["Against 15 barriers of small molecules on Ru, Rh, Ir and NiAl, derived from measurements (three are those of functionals that match molecular beams, one of them RPBE), the mean absolute error was 0.41 eV (46% of the mean size) in rev-vdW-DF2, 0.50 (55%) in r²SCAN+rVV10, 0.35 (39%) in optB88-vdW and 0.16 (18%) in RPBE. On average rev-vdW-DF2 put the 7 from the gas 0.56 eV (77%) too low, the 5 splittings on the surface 0.29 eV (31%) too low and the 3 recombinations 0.28 eV (22%) too high. In rev-vdW-DF2, 29 differences between them of over 0.2 eV (0.87 on average) were 58% off, and 86% had the right sign. So rev-vdW-DF2 missed our pass mark (0.2 eV and 25%, with differences under 50% off and 85% right in sign). RPBE met it. Trends between faces are barely tested. No measured case had a halogen, a precursor or a large ligand, or was on Mo or a silicide.", "In all 26 whole reactions that were checked against tabulated enthalpies (of metal halides, carbonyls and RuO₄), all four methods put the way from the gaseous precursor to the film too far uphill, by a mean 1.6 to 1.9 eV a molecule (47% to 57% of the mean size). Their spread doesn't show this error, and how it's shared among the steps is unknown.", "A random 162 steps were searched again on PET-MAD alone, about three times as hard and from another seed. In rev-vdW-DF2 its top was over 0.1 eV lower (about 14% of a typical barrier) in 24, and that much higher in 11. Only 10 of the lower ones were converged saddles that lead to the products, and those were at most 0.5 eV lower.", "As a test of the program alone, VASP made r²SCAN+rVV10 single points on the same structures for 1099 steps of smaller fragments without spin. Its barriers differed from our DFT code's by a mean 0.004 eV (0.6% of their mean size), and by at most 0.03."], "outcome": "The top is a saddle that was converged on DFT's forces, with a negative curvature along its mode. DFT relaxations from its two sides gave the structures before and after it. Those could stop at 0.05 eV/Å, so either may be a shelf and no true minimum.", "top_above_the_reactants_eV": {"rev-vdW-DF2": 0.17, "r²SCAN+rVV10": 0.15, "optB88-vdW": 0.2, "RPBE": 0.24, "range": "0.09 eV, 47% of their mean size (0.05 eV without RPBE)"}, "top_above_the_free_molecule_eV": {"rev-vdW-DF2": -2.69, "r²SCAN+rVV10": -3.16, "optB88-vdW": -2.59, "RPBE": -1.69, "range": "1.47 eV, 58% of their mean size (0.57 eV without RPBE)", "signs": "agree"}, "reaction_energy_eV": {"rev-vdW-DF2": -0.18, "r²SCAN+rVV10": -0.23, "optB88-vdW": -0.1, "RPBE": -0.04, "range": "0.19 eV, 138% of their mean size (0.13 eV without RPBE)", "signs": "agree"}, "rates": {"about": "By transition-state theory, at kT/h over the highest in free energy of the top and the two sides, with no tunnelling, diffusion or count of equivalent paths. Where two fragments meet, a constant is per site, and is to be multiplied by both coverages. The adsorbate's atoms vibrate harmonically on a rigid slab, with imaginary modes and those under 50 cm⁻¹ raised to that, which understates the entropy of what is loosely bound.", "°C": [200, 300, 400], "forward": {"rev-vdW-DF2_zero_point_change_to_the_top_eV": -0.01, "rev-vdW-DF2_prefactor_over_the_top_at_300_°C_per_s": "2.1e+12", "log10_rate_constant_per_s": {"rev-vdW-DF2": [10.6, 10.9, 11.1], "r²SCAN+rVV10": [10.8, 11.1, 11.3], "optB88-vdW": [10.2, 10.6, 10.9], "RPBE": [9.8, 10.3, 10.6], "range": [1.0, 0.8, 0.7], "range_without_RPBE": [0.6, 0.5, 0.4]}}, "backward": {"rev-vdW-DF2_zero_point_change_to_the_top_eV": 0.0, "rev-vdW-DF2_prefactor_over_the_top_at_300_°C_per_s": "3.1e+12", "log10_rate_constant_per_s": {"rev-vdW-DF2": [8.8, 9.4, 9.9], "r²SCAN+rVV10": [8.5, 9.2, 9.7], "optB88-vdW": [9.3, 9.8, 10.2], "RPBE": [9.5, 10.1, 10.4], "range": [1.0, 0.9, 0.7], "range_without_RPBE": [0.8, 0.6, 0.5]}}, "from_the_gas": {"about": "Of an ideal gas that is trapped at every collision, and then either leaves or takes this step, on 15 sites a nm².", "collisions_per_site_and_s_at_10_Pa": [8100.0, 7400.0, 6800.0], "log10_chance_per_collision": {"rev-vdW-DF2": [0.0, 0.0, 0.0], "r²SCAN+rVV10": [0.0, 0.0, 0.0], "optB88-vdW": [0.0, 0.0, 0.0], "RPBE": [0.0, 0.0, 0.0], "range": [0.0, 0.0, 0.0], "range_without_RPBE": [0.0, 0.0, 0.0]}}}, "in_rev-vdW-DF2": {"apart": {"AlHCl2*": "Al to 3 Rh; Cl to 1 Rh; H to 1 Rh", "AlHCl*": "Al to 3 Rh; H to 1 Rh", "Cl*": "Cl to 3 Rh"}, "along_the_path": {"before": {"eV_against_the_top_on_the_structures_mesh": -0.15, "parting_Al1–Cl3_Å": 2.25, "bonded": "Al to 3 Rh; Cl to 1 Rh; H to 1 Rh"}, "top": {"eV_against_the_top_on_the_structures_mesh": 0.0, "parting_Al1–Cl3_Å": 2.39, "bonded": "Al to 3 Rh; Cl to 2 Rh; H to 1 Rh"}, "after": {"eV_against_the_top_on_the_structures_mesh": -0.17, "parting_Al1–Cl3_Å": 3.19, "bonded": "Al to 3 Rh; Cl to 3 Rh; H to 1 Rh"}}, "at_the_top": {"bonds_to_the_slab_Å": {"Al1–Rh(s)": [2.43, 2.51, 2.62], "Cl3–Rh(s)": [2.47, 2.82], "H4–Rh(s)": [1.62]}, "own_bonds_Å": {"Al1–Cl2": 2.1, "Al1–Cl3": 2.39, "Al1–H4": 2.0}, "bader_charge_e": 0.52, "bader_charges_e": {"Al1": 2.12, "Cl2": -0.79, "Cl3": -0.58, "H4": -0.24}, "work_function_eV": {"clean": 5.43, "with_it": 5.71}, "d_band_centre_of_the_bonded_atoms_when_clean_eV": -1.77, "largest_move_of_a_slab_atom_Å": 0.11, "wavenumbers_cm-1": "51i 46 57 100 134 178 204 263 350 538 573 1813", "structure_Å": "Al1 0.00 0.00 2.00; Cl2 -0.52 0.58 3.95; Cl3 0.99 -2.16 2.25; H4 1.77 0.86 1.64; Rh(s) -0.07 -1.76 0.06; Rh(s) -1.43 0.61 0.04; Rh(s) 1.34 0.65 0.09; Rh(s) 2.68 -1.73 0.03"}}, "notes": ["No barrier was sought between the gas and its adsorbed state."], "doubts": ["Some of these results are doubtful; see the notes after them."], "notes_on_the_results": {"doubts": ["AlHCl* is 0.83 eV higher in rev-vdW-DF2 in the lowest pose found with no bond past the usual limit."]}, "run_times": ["a search for a fragment's poses with the learned potential PET-MAD (68 atoms): 438 s on 16 vCPUs (Intel Xeon).", "a search for a step's saddles with the learned potential PET-MAD (68 atoms): 1,241 s on 16 vCPUs (Intel Xeon).", "rev-vdW-DF2 search for a saddle and its ends in our DFT code, with the learned potential PET-MAD choosing the steps, 2 runs (68 atoms): 336 to 843 s each on 16 vCPUs (Intel Xeon).", "rev-vdW-DF2 relaxation of a slab in our DFT code (64 atoms): 27 s on 16 vCPUs (AMD EPYC).", "rev-vdW-DF2 single point on a slab in our DFT code, with a search for lower electronic states, 3 runs (64 to 68 atoms): 21 to 411 s each on 16 vCPUs (AMD EPYC).", "r²SCAN+rVV10 single point on a slab in our DFT code, with a search for lower electronic states, 2 runs (64 to 68 atoms): 103 to 226 s each on 16 vCPUs (AMD EPYC, Intel Xeon).", "optB88-vdW single point on a slab in our DFT code, with a search for lower electronic states, 2 runs (64 to 68 atoms): 43 to 71 s each on 16 vCPUs (AMD EPYC).", "RPBE single point on a slab in our DFT code, with a search for lower electronic states, 2 runs (64 to 68 atoms): 26 to 38 s each on 16 vCPUs (AMD EPYC, Intel Xeon).", "searches for saddles and their ends with a learned potential, and not DFT (68 atoms): 14 s on one shared H100.", "rev-vdW-DF2 force constants of an adsorbate by finite differences in our DFT code (68 atoms): 474 s on 16 vCPUs (AMD EPYC)."]}